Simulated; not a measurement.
{"formula": "Ag2SnGeS4", "space_group": "Pmn2_1", "property": "large polarons", "method": {"name": "r²SCAN, by Fröhlich's model and Feynman's solution of it, from the band masses, the Born charges and the vibrations at Γ", "program": "dft", "known_error": "In our tests on six simple semiconductors and halides, the electrons' coupling lay within 20% of the value that follows from measurements in five (listed by Devreese, arXiv:cond-mat/0004497) and was half of it in CuCl (whose measured phonon we took from memory), and holes, edges of d or f bands and compounds of Pb, Bi or Po weren't tested."}, "notes": ["Spin–orbit coupling is left out. Where an edge is made of the levels of Sn, other than s levels, it can change that carrier's mass severalfold, and the other values change with the mass.", "Masses are in electron masses, at the polar phonons' energy from each band edge, and α is the Fröhlich coupling. The model leaves out short-range forces, which can trap a carrier whatever its α.", "Here k is in the reciprocal vectors of the cell that is given.", "The remaining notes are on the crystal's structure and ground state.", "r²SCAN puts Cu's and Ag's filled d levels too high, so such a compound's gap is typically 0.6 to 1.1 eV too narrow, and can close."], "values": {"electron_frohlich_coupling": 1.16, "electron_polaron_binding_meV": 31, "electron_polaron_mass_m_e": 0.85, "hole_frohlich_coupling": null, "hole_polaron_binding_meV": null, "hole_polaron_mass_m_e": null, "mean_longitudinal_polar_phonon_meV": 27}, "structure": {"cell": {"a": 9.177, "b": 6.549, "c": 6.229}, "sites": [["Ag", "4b", 0.2464, 0.2007, 0], ["Sn", "2a", 0, 0.7357, 0.0324], ["Ge", "2a", 0, 0.3385, 0.4964], ["S", "2a", 0, 0.347, 0.1324], ["S", "2a", 0, 0.663, 0.6123], ["S", "4b", 0.2037, 0.1863, 0.5945]], "relaxed_in": "r²SCAN", "starting_structure": "a calculated one from the Alexandria database"}, "ground_state": {"method": "r²SCAN", "program": "dft", "energy_above_hull_meV_per_atom": 11, "magnetic_order": "none"}, "notes_on_the_results": {"notes": ["ε∞ is 7.93 and ε₀ is 15.4, and 1/ε∞ − 1/ε₀, as a mean over directions, is 0.0585. The longitudinal polar modes that screen most lie between 16 and 49 meV. One mean stands for them only roughly.", "Electrons, at a point near k = (0, 0.5, 0.37): the conductivity mass is 0.68, and α uses ⟨√m⟩² = 0.72. Summed over the polar modes, α is 1.16, and with a mean phonon of 27 meV the length √(ħ/2mω) is 14.1 Å. The polaron is bound by 31.4 meV, and its mass is 0.85. By direction and band, the masses run from about 0.46 to 1.5 or more, so one mass stands for them only roughly. Another valley at a point near k = (0.5, 0.22, 0.25), 0.06 eV further from the gap, is left out.", "Holes, at the zone-boundary point k = (0.5, 0.5, 0.5): the conductivity mass is 0.47, and α uses ⟨√m⟩² = 0.71, over 2 bands. Summed over the polar modes, α is 1.13, and with a mean phonon of 27 meV the length √(ħ/2mω) is 14.1 Å. The polaron is bound by 30.9 meV, and its mass is 0.66. With the band's anisotropy, the coupling is taken to add to the polaron's mass as α = 1.75 would in a round band. By direction and band, the masses run from about 0.18 to 3.4 or more, so one mass stands for them only roughly. None of these numbers for the holes counts as a value, since in r²SCAN another valley at a point near k = (0.48, 0.49, 0.01), or a flat stretch of the band, lies within 0.05 eV of their edge, and the model leaves that out."]}, "run_times": {"this_property": ["r²SCAN DFPT Γ-point phonons, permittivity and Born charges with their ground state (16 atoms, 36 k-points, 567-point k-mesh for the density and further k-points of its own for the field's response): 5.6 min on 16 vCPUs (AMD EPYC).", "r²SCAN single point with band energies, 2 runs (16 atoms, 24 k-points): 15 s (bands at 56 k-points) and 18 s (bands at 106 k-points) on 16 vCPUs.", "r²SCAN single point with band energies, 6 runs (16 atoms, 24 k-points): from 10 s (bands at 1 k-point) to 27 s (bands at 14 k-points) on 4 vCPUs, summing to 1.8 min.", "Together these used 1.8 vCPU-hours."]}}